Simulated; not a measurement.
{"material": "amorphous SiO₂/largely crystalline HfO₂ with an oxide layer of 75% Zr and 25% Ge", "family": "dipole layers between amorphous silica and largely crystalline hafnia", "design": {"dopant": "Zr", "codopant": "Ge", "share": 25}, "added_cations_1e14_per_cm2": {"Ge": 1.81, "Zr": 5.44}, "method": "Learned potentials made this structure. NEP89 quenched the two films, and PET-MAD relaxed them, and then, with every mass set to 25 u, melted the middle of the stack at 5000 K, held it at 3200 K for 4.5 ps, cooled it to 1400 K in 9 ps and then to 100 K, and relaxed it. r²SCAN at 500 eV (PAW, Γ point, dipole correction) then relaxed it for up to 12 steps, towards 0.12 eV/Å. Atoms tagged 0 stayed where the potentials put them, and those tagged 2 moved as one body. The undoped stacks' and crystalline oxides' values were calculated beforehand in the DFT code, with the same PAW files. A threshold shift is the vacuum step of a blank, which is the same stack with a layer of HfO₂, less this stack's.", "check_against_measurements": "This method missed its check: for six elements, differences between mean shifts were 0.32 V off, where 0.25 was allowed and predicting no change gives 0.44. That supports a large change's direction, and not its size. The other quantities are unchecked. No measured shift was compared for Ge. No measured shift was compared for Zr.", "limits": "There is no silicon channel, gate metal or fixed charge, and the layer was put at the interface by hand. The potentials have no explicit long-range electrostatics. PET-MAD's energies favour large dipoles more than r²SCAN's do, so it probably exaggerates differences between layers. The slab's free faces can set its gap. The melt's height is fixed by an assumed volume for each oxide, which the added thickness mostly repeats.", "note": "This is one small glass. Its step scatters from glass to glass by 0.6 to 1.2 V, depending on the layer, so only the mean of many is a prediction. A state's shares are as the DFT code divides it among the atoms, and another division would give other shares.", "zero_of_the_shifts": "The blank only adds HfO₂ to HfO₂, which should shift nothing, yet its vacuum step lies 0.26 ± 0.05 V from that of the stack with no layer, for an unknown cause. So the zero of these shifts is unsure by about that much, and those from the blank were mostly more negative than the measured ones. This layer's mean shift is negative from the blank and positive from the stack with no layer, so the calculation doesn't show which way it moves a threshold.", "threshold_shift_of_all_cells_V": {"mean": -0.097, "standard_error": 0.07, "cells": 127, "mean_from_the_stack_with_no_layer": 0.168}, "r2SCAN": {"vacuum_step_hafnia_less_silica_eV": -1.839, "slab_gap_eV": 3.834, "highest_filled_state_shares": {"Si": 0.01, "O": 0.95, "Hf": 0.02, "Zr": 0.03, "Ge": 0.0}, "lowest_empty_state_shares": {"Si": 0.0, "O": 0.51, "Hf": 0.22, "Zr": 0.05, "Ge": 0.23}, "threshold_shift_V": 0.591, "largest_force_left_eV_per_angstrom": 0.223, "dopants": {"Ge": {"effective_coordination_number": 4.37, "oxygen_bond_angstrom": 1.8, "share_of_its_oxygens_on_Si": 0.11, "share_of_its_oxygens_on_Hf": 0.89}, "Zr": {"effective_coordination_number": 5.21, "oxygen_bond_angstrom": 2.079, "share_of_its_oxygens_on_Si": 0.25, "share_of_its_oxygens_on_Hf": 0.75}}, "Si_O_Si_bridges": 43, "oxygens_on_one_Si": 10, "O_O_bonds": 0}, "structure_from_the_learned_potentials": {"cell_angstrom": [10.5, 10.5, 29.0], "elements": "Si O O O O O O Si O Si O O Si O Si Si O O O O O O O Si O Si Si Si O Si O O Si O Si O O O Si Si O O O O O O Si Si O O O O O O Si Si O O O O O Si Si O O O O Si O Si O Si Hf O O Hf O O Hf Hf Hf O O Hf O O Hf O O O O O O Hf Hf O O Hf O O O O O O O O Hf O O Hf O O Hf Hf O O Hf O O O O O O Hf O Hf O O O Hf O O O Hf Hf Hf Hf O O O O O Hf Hf O Zr O O O O O O O O Zr O O Zr Zr Zr Ge O O Ge O Zr O O", "tags": "111010101010111010011001010101100011111010010110000111001101001101000001211112221112221121212212111211121112221221221211222121111212212121212222111111111111111111111111", "positions_angstrom": [[7.104, 2.643, 10.87], [2.55, 8.691, 11.578], [9.724, 5.997, 14.583], [4.388, 4.452, 6.038], [0.026, 9.476, 11.526], [7.135, 4.186, 5.971], [5.99, 0.705, 15.036], [8.097, 5.47, 6.347], [6.218, 10.047, 12.899], [2.338, 1.19, 5.782], [6.422, 1.618, 9.767], [5.652, 2.505, 7.416], [5.493, 7.422, 9.604], [6.8, 6.438, 9.934], [9.588, 5.671, 13.002], [0.326, 8.301, 8.408], [7.198, 9.2, 18.296], [5.387, 7.601, 8.016], [7.51, 8.94, 6.949], [5.65, 7.567, 12.716], [4.001, 6.989, 10.055], [2.685, 3.723, 7.75], [7.8, 0.941, 7.54], [2.155, 2.205, 10.836], [9.202, 10.196, 5.394], [6.41, 8.739, 11.891], [0.176, 9.542, 5.725], [1.92, 5.113, 12.009], [9.549, 5.746, 5.646], [1.496, 9.83, 12.13], [9.661, 6.946, 11.997], [5.148, 8.707, 5.754], [6.307, 1.23, 8.187], [0.181, 9.492, 7.339], [2.519, 7.56, 10.396], [6.168, 3.412, 12.01], [9.633, 8.162, 9.52], [2.417, 3.589, 11.653], [7.329, 5.126, 9.087], [5.132, 10.328, 6.01], [7.043, 3.037, 14.487], [1.743, 5.409, 5.81], [5.978, 4.854, 8.252], [5.695, 5.232, 14.037], [0.517, 6.892, 7.617], [3.35, 1.958, 9.691], [6.752, 4.213, 13.338], [0.481, 6.482, 6.043], [0.49, 7.967, 5.258], [2.345, 2.781, 5.325], [3.814, 0.568, 5.465], [7.984, 8.779, 11.574], [1.757, 8.365, 9.201], [0.453, 4.841, 12.668], [2.765, 4.144, 6.18], [6.256, 7.944, 6.685], [7.768, 3.878, 10.019], [4.458, 3.452, 16.127], [8.501, 5.274, 7.922], [1.895, 0.878, 11.719], [6.557, 0.323, 5.347], [7.849, 10.387, 6.278], [5.434, 9.828, 14.348], [1.386, 9.715, 13.714], [1.267, 0.123, 5.153], [1.053, 2.474, 9.61], [5.297, 0.058, 7.636], [2.272, 2.344, 8.496], [1.971, 1.234, 7.366], [5.749, 4.013, 6.862], [7.004, 6.656, 6.067], [9.461, 8.32, 11.152], [10.054, 2.202, 23.412], [7.21, 0.57, 20.075], [0.697, 7.971, 15.815], [0.896, 5.737, 19.664], [1.989, 0.454, 20.077], [3.656, 3.95, 23.838], [2.214, 7.449, 22.317], [4.805, 5.699, 23.405], [2.741, 3.989, 16.975], [4.645, 0.449, 20.0], [7.269, 7.434, 20.137], [10.052, 5.701, 23.42], [6.054, 5.7, 21.82], [6.096, 0.448, 23.786], [0.813, 2.211, 19.693], [1.84, 3.957, 20.229], [8.905, 7.452, 23.847], [4.792, 9.193, 17.907], [8.908, 0.458, 23.847], [9.886, 2.06, 18.165], [8.906, 3.95, 23.842], [4.803, 9.196, 23.41], [0.724, 9.19, 19.706], [0.804, 9.194, 21.835], [7.718, 5.48, 18.413], [10.345, 1.882, 16.142], [0.769, 3.7, 16.396], [0.847, 3.952, 23.785], [3.446, 7.674, 16.007], [4.902, 4.065, 19.283], [7.228, 3.837, 20.262], [3.332, 9.198, 22.023], [2.039, 7.448, 20.077], [10.298, 6.132, 17.857], [2.335, 9.39, 15.427], [8.583, 2.202, 22.023], [0.848, 0.451, 23.785], [7.469, 7.451, 22.313], [5.19, 1.514, 17.878], [3.656, 7.449, 23.837], [10.055, 9.2, 23.422], [5.909, 5.784, 19.6], [8.582, 9.203, 22.036], [3.328, 5.699, 22.022], [8.63, 0.428, 18.572], [0.811, 2.2, 21.829], [2.25, 2.254, 18.156], [9.594, 2.076, 14.364], [0.802, 5.704, 21.833], [3.335, 2.198, 22.028], [6.097, 3.956, 23.785], [5.779, 2.263, 19.684], [3.657, 0.447, 23.841], [8.706, 7.368, 18.582], [10.018, 0.406, 20.014], [9.936, 4.056, 19.668], [0.648, 0.107, 16.083], [7.47, 0.452, 22.319], [4.684, 7.43, 19.852], [8.581, 5.702, 22.032], [6.096, 7.446, 23.781], [0.596, 5.944, 15.961], [7.467, 3.952, 22.313], [5.76, 9.268, 19.79], [4.803, 2.199, 23.418], [8.588, 0.596, 16.498], [6.057, 2.206, 21.835], [2.45, 5.638, 18.161], [0.846, 7.451, 23.795], [6.057, 9.195, 21.828], [2.218, 3.949, 22.312], [2.22, 0.448, 22.314], [8.089, 1.737, 11.79], [5.997, 2.349, 16.225], [1.716, 6.183, 10.786], [3.285, 0.411, 16.265], [8.129, 7.79, 16.568], [2.17, 9.164, 18.136], [10.054, 7.431, 20.038], [9.77, 9.194, 18.156], [8.163, 4.892, 12.86], [7.381, 2.666, 18.056], [4.391, 6.727, 14.065], [3.936, 9.378, 14.073], [2.436, 5.335, 15.521], [3.358, 0.461, 18.228], [8.035, 1.118, 13.675], [3.44, 7.523, 18.103], [8.385, 3.914, 18.903], [8.767, 9.816, 14.112], [6.002, 8.563, 15.257], [6.341, 8.24, 16.941], [5.762, 8.813, 10.405], [9.535, 9.233, 15.786], [5.578, 6.749, 17.589], [3.026, 5.886, 12.951]]}, "structure_after_r2SCAN": {"cell_angstrom": [10.5, 10.5, 29.0], "elements": "Si O O O O O O Si O Si O O Si O Si Si O O O O O O O Si O Si Si Si O Si O O Si O Si O O O Si Si O O O O O O Si Si O O O O O O Si Si O O O O O Si Si O O O O Si O Si O Si Hf O O Hf O O Hf Hf Hf O O Hf O O Hf O O O O O O Hf Hf O O Hf O O O O O O O O Hf O O Hf O O Hf Hf O O Hf O O O O O O Hf O Hf O O O Hf O O O Hf Hf Hf Hf O O O O O Hf Hf O Zr O O O O O O O O Zr O O Zr Zr Zr Ge O O Ge O Zr O O", "tags": "111010101010111010011001010101100011111010010110000111001101001101000001211112221112221121212212111211121112221221221211222121111212212121212222111111111111111111111111", "positions_angstrom": [[7.235, 2.63, 10.793], [2.51, 8.587, 11.637], [10.04, 6.066, 14.433], [4.388, 4.452, 6.038], [0.078, 9.591, 11.492], [7.135, 4.186, 5.971], [6.466, 0.991, 14.802], [8.097, 5.47, 6.347], [6.491, 10.21, 12.705], [2.338, 1.19, 5.782], [6.458, 1.612, 9.766], [5.652, 2.505, 7.416], [5.563, 7.471, 9.598], [6.821, 6.436, 9.932], [9.862, 5.734, 12.857], [0.326, 8.301, 8.408], [7.674, 9.545, 17.855], [5.387, 7.601, 8.016], [7.51, 8.94, 6.949], [5.649, 7.755, 12.706], [4.08, 7.093, 10.092], [2.685, 3.723, 7.75], [7.8, 0.941, 7.54], [2.282, 2.133, 10.809], [9.202, 10.196, 5.394], [6.524, 8.803, 11.839], [0.176, 9.542, 5.725], [2.105, 5.042, 11.828], [9.549, 5.746, 5.646], [1.552, 9.821, 12.14], [10.046, 7.042, 11.929], [5.148, 8.707, 5.754], [6.307, 1.23, 8.187], [0.181, 9.492, 7.339], [2.555, 7.539, 10.368], [6.389, 3.403, 11.997], [9.639, 8.216, 9.506], [2.618, 3.51, 11.599], [7.335, 5.134, 9.07], [5.132, 10.328, 6.01], [7.549, 3.28, 14.367], [1.743, 5.409, 5.81], [5.978, 4.854, 8.252], [5.979, 5.324, 13.848], [0.517, 6.892, 7.617], [3.408, 1.898, 9.614], [7.061, 4.328, 13.183], [0.481, 6.482, 6.043], [0.49, 7.967, 5.258], [2.345, 2.781, 5.325], [3.814, 0.568, 5.465], [8.088, 8.589, 11.627], [1.762, 8.371, 9.212], [0.652, 4.805, 12.527], [2.765, 4.144, 6.18], [6.256, 7.944, 6.685], [7.83, 3.875, 9.94], [4.971, 3.808, 15.909], [8.501, 5.274, 7.922], [2.061, 0.823, 11.72], [6.557, 0.323, 5.347], [7.849, 10.387, 6.278], [5.773, 10.134, 14.187], [1.45, 9.749, 13.754], [1.267, 0.123, 5.153], [1.111, 2.447, 9.663], [5.297, 0.058, 7.636], [2.272, 2.344, 8.496], [1.971, 1.234, 7.366], [5.749, 4.013, 6.862], [7.004, 6.656, 6.067], [9.578, 8.366, 11.133], [10.849, 2.442, 23.117], [7.929, 0.762, 19.777], [1.204, 8.119, 15.627], [1.639, 5.944, 19.399], [2.677, 0.68, 19.831], [4.451, 4.191, 23.544], [3.008, 7.689, 22.022], [5.599, 5.939, 23.11], [3.246, 4.208, 16.72], [5.368, 0.747, 19.844], [8.051, 7.695, 19.805], [10.847, 5.941, 23.126], [6.849, 5.94, 21.525], [6.891, 0.689, 23.491], [1.393, 2.541, 19.436], [2.593, 4.182, 19.964], [9.699, 7.692, 23.552], [5.166, 9.517, 17.92], [9.702, 0.698, 23.552], [10.225, 2.537, 17.915], [9.7, 4.19, 23.547], [5.598, 9.437, 23.116], [1.371, 9.438, 19.398], [1.598, 9.434, 21.54], [8.449, 5.643, 18.106], [10.796, 2.185, 15.827], [1.277, 3.965, 16.048], [1.642, 4.193, 23.49], [3.964, 7.924, 15.811], [5.618, 4.367, 19.219], [8.067, 3.96, 19.964], [4.126, 9.438, 21.728], [2.79, 7.717, 19.766], [10.996, 6.285, 17.594], [2.847, 9.653, 15.381], [9.378, 2.442, 21.728], [1.642, 0.691, 23.49], [8.264, 7.691, 22.019], [5.587, 1.903, 17.713], [4.451, 7.689, 23.543], [10.85, 9.441, 23.128], [6.663, 6.042, 19.337], [9.377, 9.443, 21.741], [4.123, 5.94, 21.727], [9.222, 0.6, 18.227], [1.605, 2.44, 21.535], [2.664, 2.525, 17.864], [10.076, 2.211, 14.05], [1.597, 5.944, 21.539], [4.13, 2.438, 21.734], [6.892, 4.196, 23.491], [6.464, 2.552, 19.439], [4.451, 0.687, 23.547], [9.458, 7.512, 18.275], [10.73, 0.721, 19.572], [10.67, 4.36, 19.419], [1.174, 0.455, 15.942], [8.265, 0.692, 22.024], [5.433, 7.618, 19.62], [9.376, 5.942, 21.738], [6.891, 7.686, 23.486], [1.059, 6.133, 15.651], [8.262, 4.193, 22.019], [6.412, 9.544, 19.515], [5.598, 2.44, 23.123], [9.137, 0.862, 16.195], [6.852, 2.446, 21.54], [3.165, 5.823, 17.923], [1.641, 7.692, 23.5], [6.852, 9.436, 21.534], [3.013, 4.189, 22.018], [3.014, 0.688, 22.02], [8.333, 1.78, 11.623], [6.461, 2.622, 16.049], [1.846, 6.077, 10.592], [3.814, 0.695, 16.143], [8.838, 7.99, 16.23], [2.646, 9.377, 17.778], [10.799, 7.646, 19.735], [10.327, 9.397, 17.897], [8.403, 5.064, 12.626], [7.801, 2.968, 17.7], [4.51, 6.621, 13.957], [4.223, 9.906, 13.933], [2.978, 5.619, 15.258], [3.946, 0.719, 18.106], [8.398, 1.286, 13.525], [4.083, 7.785, 17.915], [9.128, 4.027, 18.527], [9.074, 9.968, 13.876], [6.419, 8.919, 15.087], [7.13, 8.392, 16.549], [5.922, 8.876, 10.336], [10.208, 9.525, 15.366], [6.258, 7.059, 17.307], [3.224, 5.838, 12.706]]}, "run_times": ["melt and quench of 2 cells with the learned potential PET-MAD, 64 runs (168 atoms): 2,061 to 4,903 s each on 4 vCPUs (AMD EPYC, Intel Xeon).", "r²SCAN relaxation, 128 runs (168 atoms): 101 to 600 s each on 16 vCPUs (AMD EPYC, Intel Xeon).", "HSE06 single point, 4 runs (168 atoms): 434 to 776 s each on 16 vCPUs (AMD EPYC, Intel Xeon)."]}